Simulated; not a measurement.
{"formula": "CsCrI3", "space_group": "Pbcn", "property": "altermagnetism and spin splitting", "method": {"name": "r²SCAN+U+rVV10 (U = 1 eV on Cr)", "program": "dft", "known_error": "Its classing of a given order agreed with a second analysis for all 137 antiferromagnets in our tests, and r²SCAN overstated the largest splitting by 40% in the one metal that we set against photoemission (Yang et al., arXiv:2405.12575)."}, "notes": ["The remaining notes are on the crystal's structure and ground state.", "In our tests on five chlorides and bromides, the gap in r²SCAN with a U was up to 1.5 eV too narrow.", "r²SCAN+U+rVV10 can choose the wrong magnetic order, or give one to a crystal that really has none."], "structure": {"cell": {"a": 8.145, "b": 13.855, "c": 6.936}, "sites": [["Cs", "4c", 0, 0.3357, 0.25], ["Cr", "4a", 0, 0, 0], ["I", "4c", 0, 0.841, 0.25], ["I", "8d", 0.25, 0.0858, 0.2122]], "relaxed_in": "r²SCAN+U+rVV10 (U = 1 eV on Cr)", "starting_structure": "a calculated one from the Materials Project"}, "values": {"is_altermagnet": true, "largest_spin_moment_within_a_sphere_μB": 3.72, "wave_type": "d", "mean_splitting_in_the_top_1_eV_of_filled_states_eV": 0.001, "mean_splitting_in_the_bottom_1_eV_of_empty_states_eV": 0.003, "largest_splitting_in_those_filled_states_eV": 0.005, "is_clearly_below_other_sorts_of_order": true, "best_other_order_less_best_altermagnet_meV_per_magnetic_atom": 1.1}, "measured": ["Measured: ordered moment 3.16 μB (β, for Cr, 1.2 K, neutron diffraction)."], "ground_state": {"method": "r²SCAN+U+rVV10", "program": "dft", "energy_above_hull_meV_per_atom": 0, "magnetic_order": "antiferromagnetic"}, "notes_on_the_results": {"notes": ["In the calculated order, spins are opposed in all of the Cr–Cr pairs at 3.47 Å. The real crystal's pattern can be another.", "It is an altermagnet, of d-wave type. No translation or inversion takes one spin's atoms to the other's, but a twofold rotation does. So the two spins' bands are split, with a sign that changes across two surfaces through Γ. Of the orders that were searched, the best that isn't an altermagnet lies 2.6 meV per Cr higher. That compares the best order of each sort on the structure and k-points of the search's rougher runs, and so leaves out what each gains by relaxing. The two oppose about the same shares of the near pairs of spins, so a list of orders by those shares may show them as one. An order that alternates from cell to cell is no altermagnet. For each of the 7 distinct ways to double the cell, the one that is most like this order was also run, with no atom moved from this order's own relaxed structure. The lowest of those, which alternates across the (010) planes, lies 1.1 meV per Cr higher. The energy that is given for the best other order counts the lowest of the doubled cells too.", "The splittings leave out spin–orbit coupling, and are between each band and the same band of the other spin at its k-point. A mean splitting is over a mesh of 251 k-points that is skewed to keep off the planes where symmetry allows no splitting. The largest splitting found in the top 1 eV of the filled states is 0.005 eV, between −0.15 and −0.15 eV from the valence top, at a point near k = (0.3, 0.33, 0.17). Bands are paired in order of energy, which understates a splitting where they cross. Here k is in the reciprocal axes of the conventional cell."]}, "run_times": {"this_property": ["r²SCAN+U+rVV10 single point with band energies (20 atoms, 48 k-points, bands at 125 k-points, spin-polarised): 87 s on 16 vCPUs (AMD EPYC).", "r²SCAN+U+rVV10 single point, 8 runs (spin-polarised): from 23 s (20 atoms, 32 k-points) to 50 s (40 atoms, 16 k-points) on 16 vCPUs (AMD EPYC), summing to 5.0 min.", "Together these used 1.7 vCPU-hours."]}}